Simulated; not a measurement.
{"title": "H* + H* → H₂(g), at the two atoms of one dimer (Si–H and Si–H) on H-covered Si₀.₂₅Ge₀.₇₅(001)-2×1", "sort": "recombinative desorption", "process": "epitaxy on Si₀.₂₅Ge₀.₇₅ from the vapour, or its doping, pretreatment or contamination", "equation": "H* + H* → H₂(g)", "surface": "H-covered Si₀.₂₅Ge₀.₇₅(001)-2×1: rows of dimers, eight to a cell. Each dangling bond bears H. The site is the two atoms of one dimer (Si and Si), which each bear H. In the equation, * marks a group on the surface.", "series": [{"series": "recombinative desorption, as the crystal changes (reaction: H* + H* → H₂(g); face: (001)-2×1; cover of the other sites: H; site: the two atoms of one dimer)", "what_changes": "the crystal", "here": "Si₀.₂₅Ge₀.₇₅, at the two atoms of one dimer (Si–H and Si–H)"}, {"series": "recombinative desorption, as the cover of the other sites changes (reaction: H* + H* → H₂(g); crystal: Si₀.₂₅Ge₀.₇₅; face: (001)-2×1; at the two atoms of one dimer (Si–H and Si–H))", "what_changes": "the cover of the other sites", "here": "H"}, {"series": "recombinative desorption, as the reaction changes (crystal: Si₀.₂₅Ge₀.₇₅; face: (001)-2×1; cover of the other sites: H; site: the two atoms of one dimer)", "what_changes": "the reaction", "here": "H* + H* → H₂(g), at the two atoms of one dimer (Si–H and Si–H)"}, {"series": "recombinative desorption, as the site changes (reaction: H* + H* → H₂(g); crystal: Si₀.₂₅Ge₀.₇₅; face: (001)-2×1; cover of the other sites: H)", "what_changes": "the site", "here": "at the two atoms of one dimer (Si–H and Si–H)"}, {"series": "recombinative desorption, as the strain changes (reaction: H* + H* → H₂(g); crystal: Si₀.₂₅Ge₀.₇₅; face: (001)-2×1; cover of the other sites: H; at the two atoms of one dimer (Si–H and Si–H))", "what_changes": "the strain", "here": "none"}], "method": {"slab": "The slab has 7 atomic layers, and was built at the weighted mean of the r²SCAN+rVV10 lattice constants of Si and Ge. Its atoms are in one fixed random arrangement, apart from the site's, and other arrangements would give other values. Its lowest two layers are held, as is the underside's ending of H. The top's reconstruction and cover were chosen, and weren't tested against others. For this record DFT relaxed all but the 64 held atoms of the slab's 160 (Ge₈₃Si₂₉H₄₈), in a periodic cell of 15.84 by 15.84 Å at 90° (2.51 nm²) that is 25 Å high.", "dft": "Plane-wave PAW DFT in our DFT code, with a cutoff of 510 eV (around which the plane waves fade out), the single k-point (0.25, 0.25), Gaussian smearing of 0.02 eV and a dipole correction. Each gas is one molecule in a box, at the same cutoff. Structures were converged on r²SCAN+rVV10's own forces, to 0.03 eV/Å unless a doubt says otherwise, by our optimiser, in which a learned potential only chooses the next point. Each energy is then a single point with a search for lower electronic states, magnetic ones included. The values in HSE06-D3(BJ), rev-vdW-DF2 and RPBE are such single points on r²SCAN+rVV10's structures, and not those methods' own minima or saddles. RPBE has no dispersion term, so can put a state that dispersion binds, as it does a large adsorbed molecule, far too high.", "search": "Paths were searched with the potential PET-MAD (PET-MAD-S 1.6, learned from r²SCAN without spin), with D3(BJ) added. From 3 choices of reacting atoms it relaxed 96 poses with the bonds half made, tried to climb from 3 of them to saddles, and drove the bonds from 10 other starts, and found 13 paths, repeats included. 3 of the lowest paths were then tried in DFT. The record gives one that runs downhill from the gas if there is one, and otherwise the lowest, preferring those without side reactions. Each saddle has a negative curvature in DFT, and was followed down on both sides. A lower path, or another reaction altogether, may exist.", "clusters": "A value “on a cluster” is the slab's in HSE06-D3(BJ), plus the named method's less HSE06-D3(BJ)'s on H14Ge6Si3, which is cut from each structure around the reacting atoms, with H on its 12 cut bonds. A gas is its own cluster. Those runs are our DFT code's, all-electron and scalar-relativistic, with the functionals in x2c-TZVPPall with added diffuse functions, and with no counterpoise correction. Whatever the cluster leaves out, such as most of a molecule's binding by dispersion, stays the hybrid's. As a test of the cut, the change from r²SCAN+rVV10 to HSE06-D3(BJ) in the barrier differs by 0.02 eV between cluster and slab, or 1% of that value.", "zero_point_terms": "They are harmonic, from the vibrations of 8 atoms at and around the reacting bonds, with all the others held. Each is for r²SCAN+rVV10's own states, and needn't suit a method whose value is between others."}, "known_errors": ["This sort of step missed our check against measurements. Against 6 measured barriers to the desorption of H₂ from Si, Ge and diamond, and of HCl and HBr from Ge, with zero-point terms added and the lowest of our mechanisms for each, r²SCAN+rVV10 was off by 0.33 eV on average (15% of their mean size), and too high in 4. On the same structures the error was 0.34 eV (15%) in HSE06-D3(BJ), 0.43 eV (19%) in rev-vdW-DF2, 0.49 eV (21%) in RPBE. Of 8 differences over 0.3 eV between those cases, r²SCAN+rVV10 had the right sign in 8, and was off by 0.63 eV (39%) on average. Most of the references rest on desorption peaks with an assumed prefactor, and are uncertain by about 15%. The largest misses, on diamond, are each for one mechanism. ", "In 94 random steps of this kind, a second search with two to four times the tries found a path more than 0.1 eV lower, or one with no barrier, in 6, where barriers averaged 1.0 eV. Six slower ones hadn't ended, and neither search can find a mechanism that wasn't among its routes.", "On our structures, mostly of non-metals, VASP's single points repeated 133 of r²SCAN+rVV10's barriers to 0.008 eV on average (1% of their mean size), and 159 reaction energies to 0.012 eV (1%). A finer k-mesh moved such values by under 0.01 eV on average (under 1%), and by 0.17 eV at most.", "Energies are electronic ones, extrapolated to no smearing, with no zero-point, thermal or entropy terms and no spin–orbit coupling. They hold for this slab and coverage, and the slab's size wasn't varied for this case."], "reacting_bonds": {"site_and_mechanism": "the two groups join and leave", "bonds_to_form": ["H159–H160"], "bonds_to_break": ["Si11–H159", "Si12–H160"], "pairs_that_the_search_drew_together": ["Si11–H160"]}, "outcome": "One saddle was found on the path.", "values": [{"quantity": "barrier", "definition": "The energy of the saddle less that of the surface before the step.", "eV": {"r²SCAN+rVV10": 2.64, "HSE06-D3(BJ)": 2.61, "rev-vdW-DF2": 2.43, "RPBE": 2.45, "ωB97M-V on a cluster": 2.84}, "agreement": "The slab's 3 methods with dispersion span 0.21 eV, or 8% of r²SCAN+rVV10's value.", "zero_point_term_to_add_eV": {"r²SCAN+rVV10": -0.1}}, {"quantity": "reverse barrier", "definition": "The energy of the saddle less that of the path's end.", "eV": {"r²SCAN+rVV10": 0.52, "HSE06-D3(BJ)": 0.55, "rev-vdW-DF2": 0.64, "RPBE": 0.7, "ωB97M-V on a cluster": 0.65}, "agreement": "The slab's 3 methods with dispersion span 0.12 eV, or 23% of r²SCAN+rVV10's value.", "zero_point_term_to_add_eV": {"r²SCAN+rVV10": 0.01}}, {"quantity": "reaction energy", "definition": "The energy of the products apart less that of the surface before the step. It's negative where the step releases energy. The surface after is the lowest of 3 relaxed forms.", "eV": {"r²SCAN+rVV10": 2.16, "HSE06-D3(BJ)": 2.13, "rev-vdW-DF2": 1.84, "RPBE": 1.74, "ωB97M-V on a cluster": 2.27}, "agreement": "The slab's 3 methods with dispersion agree on the sign, and span 0.32 eV, or 15% of r²SCAN+rVV10's value. RPBE, without dispersion, has the same sign as r²SCAN+rVV10.", "zero_point_term_to_add_eV": {"r²SCAN+rVV10": -0.16}}, {"quantity": "reaction energy before anything leaves", "definition": "The energy of the path's end less that of the surface before the step.", "eV": {"r²SCAN+rVV10": 2.12, "HSE06-D3(BJ)": 2.06, "rev-vdW-DF2": 1.79, "RPBE": 1.75, "ωB97M-V on a cluster": 2.2}, "agreement": "The slab's 3 methods with dispersion agree on the sign, and span 0.33 eV, or 16% of r²SCAN+rVV10's value. RPBE, without dispersion, has the same sign as r²SCAN+rVV10.", "zero_point_term_to_add_eV": {"r²SCAN+rVV10": -0.11}}, {"quantity": "desorption energy of what leaves", "definition": "The energy of the products apart less that of the path's end. It includes the surface's relaxation afterwards, and no barrier to it was searched for.", "eV": {"r²SCAN+rVV10": 0.04, "HSE06-D3(BJ)": 0.07, "rev-vdW-DF2": 0.05, "RPBE": -0.01, "ωB97M-V on a cluster": 0.07}, "agreement": "The slab's 3 methods with dispersion agree on the sign, and span 0.03 eV.", "zero_point_term_to_add_eV": {"r²SCAN+rVV10": -0.04}}], "rate_constants": {"about": "log₁₀ of rates in s⁻¹ over one saddle at one site, by harmonic transition-state theory. Each takes its method's energies, and r²SCAN+rVV10's quantum vibrations of the atoms that the zero-point terms cover, with those under 50 cm⁻¹ raised to that. The spread is that of the methods with dispersion. It isn't the whole error, since tunnelling, other paths, anharmonic motion and the other atoms' entropy are left out. None is given where a barrier is too low for the theory, or from a molecule that the method binds by under 3kT. They haven't been checked against measurements, and aren't rates of growth or etching.", "tables": [{"of": "From the surface before the step over the saddle.", "rates": [{"celsius": 300, "log10_per_second": {"r²SCAN+rVV10": -9.2, "HSE06-D3(BJ)": -8.9, "rev-vdW-DF2": -7.3, "RPBE": -7.5, "ωB97M-V on a cluster": -10.9}, "spread_in_decades": 3.6}, {"celsius": 400, "log10_per_second": {"r²SCAN+rVV10": -5.8, "HSE06-D3(BJ)": -5.6, "rev-vdW-DF2": -4.2, "RPBE": -4.4, "ωB97M-V on a cluster": -7.3}, "spread_in_decades": 3.1}, {"celsius": 500, "log10_per_second": {"r²SCAN+rVV10": -3.3, "HSE06-D3(BJ)": -3.1, "rev-vdW-DF2": -1.9, "RPBE": -2.1, "ωB97M-V on a cluster": -4.6}, "spread_in_decades": 2.7}]}]}, "states": {"about": "All of these are r²SCAN+rVV10's, unless a key names another method. An atom's number is its place in the cell, and a bonded neighbour is any atom within about 1.3 times the sum of the covalent radii, which at a saddle can be a mere contact. Energies count from the surface before the step, with any arriving gas far away. An imaginary wavenumber is from DFT's curvature along a direction that the optimiser's model gave, so its size is a lower limit. Stiff vibrations are the harmonic ones above 1300 cm⁻¹, of the atoms around the reacting bonds alone. Bader's charges are left out where their basins were doubtful, and on a slab with covalent bonds between like atoms, where their signs can mislead. Löwdin's are on another scale, and are too positive by the electrons that their orbitals miss, as their mean shows. A slab's gap and edges are those of the whole thin slab at its k-points, surface states and underside included, so they aren't the material's own. Those points omit Γ, so they can overstate even the slab's gap, and serve only to compare states. Where a molecule has no bound empty level, its LUMO is a state of its box. The dipole is the whole cell's, and is positive where its positive end is on top.", "in_order": [{"state": "the surface before the step", "is": "a minimum", "energy_eV": 0.0, "lengths_Å": {"H159–H160": 3.45, "Si11–H159": 1.49, "Si12–H160": 1.49, "Si11–H160": 3.24}, "stiff_vibrations_per_cm": [2154, 2161], "bonded_neighbours_Å": {"Si11": "H159 1.49, Si12 2.40, Ge23 2.41, Ge27 2.41", "Si12": "H160 1.49, Ge24 2.40, Ge28 2.40, Si11 2.40", "H159": "Si11 1.49", "H160": "Si12 1.49"}, "loewdin_charges_e": {"Si11": 0.19, "Si12": 0.19, "H159": -0.04, "H160": -0.04, "mean of all atoms": 0.03}, "gap_eV": {"r²SCAN+rVV10": 1.85, "HSE06-D3(BJ)": 2.25}, "band_edges_from_the_vacuum_eV": {"r²SCAN+rVV10": {"highest_filled": -5.15, "lowest_empty": -3.3}, "HSE06-D3(BJ)": {"highest_filled": -5.34, "lowest_empty": -3.08}}, "dipole_e_Å": 0.2}, {"state": "the path's start", "is": "a minimum", "energy_eV": 0.0, "lengths_Å": {"H159–H160": 3.44, "Si11–H159": 1.49, "Si12–H160": 1.49, "Si11–H160": 3.24}}, {"state": "the saddle", "is": "a saddle", "energy_eV": 2.64, "lengths_Å": {"H159–H160": 0.96, "Si11–H159": 1.69, "Si12–H160": 2.1, "Si11–H160": 1.74}, "angles_deg": {"Si11–H159–H160": 77, "Si12–H160–H159": 148}, "imaginary_wavenumber_per_cm": 817, "stiff_vibrations_per_cm": [1418, 1896], "bonded_neighbours_Å": {"Si11": "H159 1.69, H160 1.74, Ge23 2.40, Ge27 2.41, Si12 2.42", "Si12": "Si11 2.42, Ge24 2.44, Ge28 2.44", "H159": "H160 0.96, Si11 1.69", "H160": "H159 0.96, Si11 1.74"}, "loewdin_charges_e": {"Si11": 0.28, "Si12": -0.17, "H159": 0.05, "H160": 0.15, "mean of all atoms": 0.03}, "gap_eV": {"r²SCAN+rVV10": 1.69, "HSE06-D3(BJ)": 2.08}, "dipole_e_Å": 0.22}, {"state": "the path's end", "is": "a minimum", "energy_eV": 2.12, "lengths_Å": {"H159–H160": 0.74, "Si11–H159": 3.39, "Si12–H160": 4.2, "Si11–H160": 3.27}, "stiff_vibrations_per_cm": [4395], "bonded_neighbours_Å": {"Si11": "Si12 2.30, Ge23 2.38, Ge27 2.39", "Si12": "Si11 2.30, Ge24 2.43, Ge28 2.43", "H159": "H160 0.74", "H160": "H159 0.74"}, "loewdin_charges_e": {"Si11": 0.25, "Si12": -0.09, "H159": 0.04, "H160": 0.04, "mean of all atoms": 0.03}, "gap_eV": {"r²SCAN+rVV10": 1.21, "HSE06-D3(BJ)": 1.58}, "dipole_e_Å": 0.14}, {"state": "the surface after the step", "is": "a minimum", "bonded_neighbours_Å": {"Si11": "Si12 2.30, Ge23 2.38, Ge27 2.39", "Si12": "Si11 2.30, Ge24 2.43, Ge28 2.43"}, "loewdin_charges_e": {"Si11": 0.24, "Si12": -0.09, "mean of all atoms": 0.03}, "gap_eV": {"r²SCAN+rVV10": 1.18, "HSE06-D3(BJ)": 1.54}, "band_edges_from_the_vacuum_eV": {"r²SCAN+rVV10": {"highest_filled": -5.04, "lowest_empty": -3.86}, "HSE06-D3(BJ)": {"highest_filled": -5.2, "lowest_empty": -3.66}}, "dipole_e_Å": 0.13}, {"state": "the leaving gas", "is": "a molecule of H₂", "lengths_Å": {"H159–H160": 0.74}, "stiff_vibrations_per_cm": [4430], "bonded_neighbours_Å": {"H159": "H160 0.74", "H160": "H159 0.74"}, "loewdin_charges_e": {"H159": 0.04, "H160": 0.04, "mean of all atoms": 0.04}, "homo_lumo_gap_eV": {"r²SCAN+rVV10": 10.91, "HSE06-D3(BJ)": 11.49}}]}, "structures": {"about": "Positions in Å of the reacting groups and the atoms that hold them, with the vacuum along +z. The slab is periodic in its plane, so two bonded atoms may be printed a cell apart. The minima and saddles are r²SCAN+rVV10's.", "the path's start": "Si11 8.72 7.96 15.25; Si12 11.13 7.95 15.25; Ge23 8.06 5.97 14.07; Ge24 11.79 5.97 14.06; Ge27 8.08 9.92 14.00; Ge28 11.75 9.89 13.98; H159 8.21 8.01 16.65; H160 11.65 7.99 16.64", "the saddle": "Si11 8.91 7.95 14.94; Si12 11.26 7.96 15.50; Ge23 8.05 5.89 14.05; Ge24 11.78 6.04 14.10; Ge27 8.07 9.99 13.97; Ge28 11.74 9.83 14.02; H159 8.51 8.01 16.57; H160 9.46 8.00 16.59", "the path's end": "Si11 9.05 7.95 14.80; Si12 11.25 7.96 15.47; Ge23 8.04 5.91 14.09; Ge24 11.79 6.02 14.11; Ge27 8.07 9.97 14.00; Ge28 11.74 9.85 14.02; H159 7.06 8.38 17.52; H160 7.76 8.38 17.77"}, "run_times": ["relaxations with the learned potential PET-MAD and D3(BJ) (160 atoms): 26 s on 8 vCPUs (AMD EPYC).", "search for the step's paths with the learned potential PET-MAD and D3(BJ) (160 atoms): 784 s on 16 vCPUs (AMD EPYC).", "r²SCAN+rVV10 relaxation in our DFT code, with the learned potential PET-MAD choosing the steps, 4 runs (158 to 160 atoms): 78 to 196 s each on 16 vCPUs (AMD EPYC).", "r²SCAN+rVV10 single point in our DFT code, with a search for lower electronic states, 8 runs (158 to 160 atoms): 267 to 728 s each on 16 vCPUs (AMD EPYC, Intel Xeon).", "r²SCAN+rVV10 search for saddles and their ends in our DFT code, with the learned potential PET-MAD choosing the steps (160 atoms): 3,458 s on 16 vCPUs (AMD EPYC).", "r²SCAN+rVV10 relaxation of a molecule in our DFT code, with the learned potential PET-MAD choosing the steps (2 atoms): 41 s on 8 vCPUs (Intel Xeon).", "r²SCAN+rVV10 single point of a molecule in our DFT code, with a search for lower electronic states (2 atoms): 45 s on 8 vCPUs (Intel Xeon).", "rev-vdW-DF2 single point of a molecule in our DFT code, with a search for lower electronic states (2 atoms): 11 s on 8 vCPUs (AMD EPYC).", "RPBE single point of a molecule in our DFT code, with a search for lower electronic states (2 atoms): 12 s on 8 vCPUs (Intel Xeon).", "HSE06-D3(BJ) single point of a molecule in our DFT code, with a search for lower electronic states (2 atoms): 15 s on 8 vCPUs (AMD EPYC).", "rev-vdW-DF2 single point in our DFT code, with a search for lower electronic states (160 atoms): 210 s on 16 vCPUs (AMD EPYC).", "RPBE single point in our DFT code, with a search for lower electronic states (160 atoms): 180 s on 16 vCPUs (AMD EPYC).", "HSE06-D3(BJ) single point in our DFT code, with a search for lower electronic states (160 atoms): 45 s on one H200.", "rev-vdW-DF2 single points on 3 structures in our DFT code, with a search for lower electronic states (160 atoms): 544 s on 16 vCPUs (AMD EPYC).", "RPBE single points on 3 structures in our DFT code, with a search for lower electronic states (160 atoms): 575 s on 16 vCPUs (AMD EPYC).", "HSE06-D3(BJ) single points on 3 structures in our DFT code, with a search for lower electronic states (160 atoms): 88 s on one H200.", "r²SCAN+rVV10 force constants by finite differences in our DFT code, 4 runs (158 to 160 atoms): 1,103 to 1,532 s each on 16 vCPUs (AMD EPYC).", "r²SCAN+rVV10 force constants by finite differences in our DFT code (2 atoms): 36 s on 8 vCPUs (AMD EPYC).", "single points of a molecule or a capped cluster in HSE06-D3(BJ), ωB97M-V, r²SCAN+rVV10, in a triple-zeta basis, in our DFT code, 5 runs (2 to 23 atoms): 8 to 75 s each on 8 vCPUs (AMD EPYC)."]}